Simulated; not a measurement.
{"series": "the step X–H → bare X + H on a nearby anion (X is the site's own atom), at the dangling bonds in a stack of SiO₂ on the polar faces of GaN", "what_changes": "the site", "about": "These values are gathered from the members' own records, and the series may have further members that aren't given here. A pair of members is compared in the methods that have both. The methods disagree on it if two put it in opposite orders, each by more than any stated margin, and it's otherwise too close to tell if one is within that margin. Signs are counted likewise. A percentage is null where the mean size is within the margin. Agreement between methods doesn't show that they're right.", "quantities": [{"quantity": "the barrier from the start, in eV", "methods_and_checks": ["Plane-wave PAW DFT, with waves that fade out about a cutoff of 510 eV and end at 561, the one k-point (¼, ¼, ¼) and 0.01 eV of Gaussian smearing. A learned potential proposed each route, and r²SCAN and HSE06 each relaxed its ends and its elastic band, unless a member's note says otherwise. The other hybrids are single points on HSE06's path, and the other functionals on r²SCAN's. Each member has its own lowest route, so the partner atoms can differ, as well as what the series changes. A route has a start and an end. Each is this route's own local minimum, with the reactants or the products side by side, and their lowest form can lie well under it. Against 10 measured activation energies of H₂'s reaction with dangling bonds and of the H's loss, with zero-point terms, HSE06 was 0.35 eV off on average (16% of their size). That missed our marks, but beat predicting no change between like cases. The others' mean misses were: HISS 0.36 eV (17%), r²SCAN 0.39 eV (18%). At the Si and Ge of a channel, its barriers counted from H₂ in the gas were on average 0.33 eV too low (21%), and its energies to free an H atom 0.48 eV too high (18%). Some of the measured barriers count from H₂ dissolved in the oxide, which could move that first error by 0.1 eV (6%) either way. Those are all in Si, SiGe, SiC or SiO₂, and no other material's, passivant's or step's energy was checked."], "members": [{"member": "a dangling bond on Ga, backed by three N, at H155, 0.7 Å into the GaN from interface 1, the Ga face, (0001), of GaN under SiO₂", "note": "In r²SCAN the end lies under 0.03 eV below the top, and so is hardly a minimum.", "HSE06": 1.71, "HISS": 1.9, "r²SCAN": 1.69, "RPBE": 1.45}, {"member": "a dangling bond on Ga, backed by three N, at H156, 0.7 Å into the GaN from interface 1, the Ga face, (0001), of GaN under SiO₂", "note": "In HSE06 the path passes a well of at least 0.44 eV, so it is more than one step, and only one of its tops was climbed. In r²SCAN the path passes a well of at least 0.46 eV, so it is more than one step, and only one of its tops was climbed.", "HSE06": 2.5, "HISS": 2.71, "r²SCAN": 2.4, "RPBE": 2.29}, {"member": "a dangling bond on N, backed by three Ga, at H173, 0.9 Å into the GaN from interface 2, the N face, (000-1), of GaN under SiO₂", "note": "In r²SCAN another route's end, with the products placed otherwise, lies 0.22 eV under this one's, so the barrier from there is that much higher.", "HSE06": 1.11, "HISS": 1.23, "r²SCAN": 1.09, "RPBE": 1.02}, {"member": "a dangling bond on N, backed by three Ga, at H175, 0.8 Å into the GaN from interface 2, the N face, (000-1), of GaN under SiO₂", "HSE06": 1.4, "HISS": 1.56, "r²SCAN": 1.37, "RPBE": 1.25}], "agreement": {"margin": 0.05, "all methods": {"on_each_member's_sign": {"agree": 4, "disagree": 0}, "on_each_pair's_order": {"agree": 6, "disagree": 0}}, "HISS against HSE06": {"on_each_member's_sign": {"agree": 4, "disagree": 0}, "on_each_pair's_order": {"agree": 6, "disagree": 0}, "mean_difference": 0.17, "mean_absolute_difference_as_percent_of_the_mean_size": 10.1, "mean_absolute_difference_in_changes_between_members_as_percent_of_their_mean_size": 6.7}, "r²SCAN against HSE06": {"on_each_member's_sign": {"agree": 4, "disagree": 0}, "on_each_pair's_order": {"agree": 6, "disagree": 0}, "mean_difference": -0.0425, "mean_absolute_difference_as_percent_of_the_mean_size": 2.5, "mean_absolute_difference_in_changes_between_members_as_percent_of_their_mean_size": 5.6}, "RPBE against HSE06": {"on_each_member's_sign": {"agree": 4, "disagree": 0}, "on_each_pair's_order": {"agree": 6, "disagree": 0}, "mean_difference": -0.177, "mean_absolute_difference_as_percent_of_the_mean_size": 10.6, "mean_absolute_difference_in_changes_between_members_as_percent_of_their_mean_size": 12.7}}}, {"quantity": "the reverse barrier, in eV", "methods_and_checks": ["Plane-wave PAW DFT, with waves that fade out about a cutoff of 510 eV and end at 561, the one k-point (¼, ¼, ¼) and 0.01 eV of Gaussian smearing. A learned potential proposed each route, and r²SCAN and HSE06 each relaxed its ends and its elastic band, unless a member's note says otherwise. The other hybrids are single points on HSE06's path, and the other functionals on r²SCAN's. Each member has its own lowest route, so the partner atoms can differ, as well as what the series changes. A route has a start and an end. Each is this route's own local minimum, with the reactants or the products side by side, and their lowest form can lie well under it. Against 10 measured activation energies of H₂'s reaction with dangling bonds and of the H's loss, with zero-point terms, HSE06 was 0.35 eV off on average (16% of their size). That missed our marks, but beat predicting no change between like cases. The others' mean misses were: HISS 0.36 eV (17%), r²SCAN 0.39 eV (18%). At the Si and Ge of a channel, its barriers counted from H₂ in the gas were on average 0.33 eV too low (21%), and its energies to free an H atom 0.48 eV too high (18%). Some of the measured barriers count from H₂ dissolved in the oxide, which could move that first error by 0.1 eV (6%) either way. Those are all in Si, SiGe, SiC or SiO₂, and no other material's, passivant's or step's energy was checked."], "members": [{"member": "a dangling bond on Ga, backed by three N, at H155, 0.7 Å into the GaN from interface 1, the Ga face, (0001), of GaN under SiO₂", "note": "In r²SCAN the end lies under 0.03 eV below the top, and so is hardly a minimum.", "HSE06": 0.05, "HISS": 0.08, "r²SCAN": 0.02, "RPBE": 0.03}, {"member": "a dangling bond on Ga, backed by three N, at H156, 0.7 Å into the GaN from interface 1, the Ga face, (0001), of GaN under SiO₂", "note": "In HSE06 the path passes a well of at least 0.44 eV, so it is more than one step, and only one of its tops was climbed. In r²SCAN the path passes a well of at least 0.46 eV, so it is more than one step, and only one of its tops was climbed.", "HSE06": 0.6, "HISS": 0.66, "r²SCAN": 0.51, "RPBE": 0.54}, {"member": "a dangling bond on N, backed by three Ga, at H173, 0.9 Å into the GaN from interface 2, the N face, (000-1), of GaN under SiO₂", "note": "In r²SCAN another route's end, with the products placed otherwise, lies 0.22 eV under this one's, so the barrier from there is that much higher.", "HSE06": 0.13, "HISS": 0.19, "r²SCAN": 0.13, "RPBE": 0.11}, {"member": "a dangling bond on N, backed by three Ga, at H175, 0.8 Å into the GaN from interface 2, the N face, (000-1), of GaN under SiO₂", "HSE06": 0.15, "HISS": 0.2, "r²SCAN": 0.13, "RPBE": 0.16}], "agreement": {"margin": 0.05, "all methods": {"on_each_member's_sign": {"agree": 3, "disagree": 0, "too_close_to_tell": 1}, "on_each_pair's_order": {"agree": 5, "disagree": 0, "too_close_to_tell": 1}}, "HISS against HSE06": {"on_each_member's_sign": {"agree": 3, "disagree": 0, "too_close_to_tell": 1}, "on_each_pair's_order": {"agree": 5, "disagree": 0, "too_close_to_tell": 1}, "mean_difference": 0.05, "mean_absolute_difference_as_percent_of_the_mean_size": 21.5, "mean_absolute_difference_in_changes_between_members_as_percent_of_their_mean_size": 6.0}, "r²SCAN against HSE06": {"on_each_member's_sign": {"agree": 3, "disagree": 0, "too_close_to_tell": 1}, "on_each_pair's_order": {"agree": 5, "disagree": 0, "too_close_to_tell": 1}, "mean_difference": -0.035, "mean_absolute_difference_as_percent_of_the_mean_size": 15.1, "mean_absolute_difference_in_changes_between_members_as_percent_of_their_mean_size": 16.8}, "RPBE against HSE06": {"on_each_member's_sign": {"agree": 3, "disagree": 0, "too_close_to_tell": 1}, "on_each_pair's_order": {"agree": 5, "disagree": 0, "too_close_to_tell": 1}, "mean_difference": -0.0225, "mean_absolute_difference_as_percent_of_the_mean_size": 11.8, "mean_absolute_difference_in_changes_between_members_as_percent_of_their_mean_size": 12.6}}}, {"quantity": "the reaction energy, in eV", "methods_and_checks": ["Plane-wave PAW DFT, with waves that fade out about a cutoff of 510 eV and end at 561, the one k-point (¼, ¼, ¼) and 0.01 eV of Gaussian smearing. A learned potential proposed each route, and r²SCAN and HSE06 each relaxed its ends and its elastic band, unless a member's note says otherwise. The other hybrids are single points on HSE06's path, and the other functionals on r²SCAN's. Each member has its own lowest route, so the partner atoms can differ, as well as what the series changes. A route has a start and an end. Each is this route's own local minimum, with the reactants or the products side by side, and their lowest form can lie well under it. Against 10 measured activation energies of H₂'s reaction with dangling bonds and of the H's loss, with zero-point terms, HSE06 was 0.35 eV off on average (16% of their size). That missed our marks, but beat predicting no change between like cases. The others' mean misses were: HISS 0.36 eV (17%), r²SCAN 0.39 eV (18%). At the Si and Ge of a channel, its barriers counted from H₂ in the gas were on average 0.33 eV too low (21%), and its energies to free an H atom 0.48 eV too high (18%). Some of the measured barriers count from H₂ dissolved in the oxide, which could move that first error by 0.1 eV (6%) either way. Those are all in Si, SiGe, SiC or SiO₂, and no other material's, passivant's or step's energy was checked."], "members": [{"member": "a dangling bond on Ga, backed by three N, at H155, 0.7 Å into the GaN from interface 1, the Ga face, (0001), of GaN under SiO₂", "note": "In r²SCAN the end lies under 0.03 eV below the top, and so is hardly a minimum.", "HSE06": 1.66, "HISS": 1.82, "r²SCAN": 1.67, "RPBE": 1.42}, {"member": "a dangling bond on Ga, backed by three N, at H156, 0.7 Å into the GaN from interface 1, the Ga face, (0001), of GaN under SiO₂", "note": "In HSE06 the path passes a well of at least 0.44 eV, so it is more than one step, and only one of its tops was climbed. In r²SCAN the path passes a well of at least 0.46 eV, so it is more than one step, and only one of its tops was climbed.", "HSE06": 1.89, "HISS": 2.05, "r²SCAN": 1.89, "RPBE": 1.75}, {"member": "a dangling bond on N, backed by three Ga, at H173, 0.9 Å into the GaN from interface 2, the N face, (000-1), of GaN under SiO₂", "note": "In r²SCAN another route's end, with the products placed otherwise, lies 0.22 eV under this one's, so the barrier from there is that much higher.", "HSE06": 0.98, "HISS": 1.04, "r²SCAN": 0.96, "RPBE": 0.91}, {"member": "a dangling bond on N, backed by three Ga, at H175, 0.8 Å into the GaN from interface 2, the N face, (000-1), of GaN under SiO₂", "HSE06": 1.26, "HISS": 1.36, "r²SCAN": 1.24, "RPBE": 1.09}], "agreement": {"margin": 0.05, "all methods": {"on_each_member's_sign": {"agree": 4, "disagree": 0}, "on_each_pair's_order": {"agree": 6, "disagree": 0}}, "HISS against HSE06": {"on_each_member's_sign": {"agree": 4, "disagree": 0}, "on_each_pair's_order": {"agree": 6, "disagree": 0}, "mean_difference": 0.12, "mean_absolute_difference_as_percent_of_the_mean_size": 8.3, "mean_absolute_difference_in_changes_between_members_as_percent_of_their_mean_size": 11.5}, "r²SCAN against HSE06": {"on_each_member's_sign": {"agree": 4, "disagree": 0}, "on_each_pair's_order": {"agree": 6, "disagree": 0}, "mean_difference": -0.0075, "mean_absolute_difference_as_percent_of_the_mean_size": 0.9, "mean_absolute_difference_in_changes_between_members_as_percent_of_their_mean_size": 3.5}, "RPBE against HSE06": {"on_each_member's_sign": {"agree": 4, "disagree": 0}, "on_each_pair's_order": {"agree": 6, "disagree": 0}, "mean_difference": -0.155, "mean_absolute_difference_as_percent_of_the_mean_size": 10.7, "mean_absolute_difference_in_changes_between_members_as_percent_of_their_mean_size": 17.3}}}, {"quantity": "the top's height over the separated reactants, with the site neutral, any molecule in the gas and any carrier at the band edge of GaN, in eV", "methods_and_checks": ["Plane-wave PAW DFT, with waves that fade out about a cutoff of 510 eV and end at 561, the one k-point (¼, ¼, ¼) and 0.01 eV of Gaussian smearing. A learned potential proposed each route, and r²SCAN and HSE06 each relaxed its ends and its elastic band, unless a member's note says otherwise. The other hybrids are single points on HSE06's path, and the other functionals on r²SCAN's. Each member has its own lowest route, so the partner atoms can differ, as well as what the series changes. A route has a start and an end. Each is this route's own local minimum, with the reactants or the products side by side, and their lowest form can lie well under it. Against 10 measured activation energies of H₂'s reaction with dangling bonds and of the H's loss, with zero-point terms, HSE06 was 0.35 eV off on average (16% of their size). That missed our marks, but beat predicting no change between like cases. The others' mean misses were: HISS 0.36 eV (17%), r²SCAN 0.39 eV (18%). At the Si and Ge of a channel, its barriers counted from H₂ in the gas were on average 0.33 eV too low (21%), and its energies to free an H atom 0.48 eV too high (18%). Some of the measured barriers count from H₂ dissolved in the oxide, which could move that first error by 0.1 eV (6%) either way. Those are all in Si, SiGe, SiC or SiO₂, and no other material's, passivant's or step's energy was checked."], "members": [{"member": "a dangling bond on Ga, backed by three N, at H155, 0.7 Å into the GaN from interface 1, the Ga face, (0001), of GaN under SiO₂", "note": "In r²SCAN the end lies under 0.03 eV below the top, and so is hardly a minimum.", "HSE06": 1.71, "HISS": 1.91, "r²SCAN": 1.69, "RPBE": 1.44}, {"member": "a dangling bond on Ga, backed by three N, at H156, 0.7 Å into the GaN from interface 1, the Ga face, (0001), of GaN under SiO₂", "note": "In HSE06 the path passes a well of at least 0.44 eV, so it is more than one step, and only one of its tops was climbed. In r²SCAN the path passes a well of at least 0.46 eV, so it is more than one step, and only one of its tops was climbed.", "HSE06": 2.5, "HISS": 2.71, "r²SCAN": 2.4, "RPBE": 2.27}, {"member": "a dangling bond on N, backed by three Ga, at H173, 0.9 Å into the GaN from interface 2, the N face, (000-1), of GaN under SiO₂", "note": "In r²SCAN another route's end, with the products placed otherwise, lies 0.22 eV under this one's, so the barrier from there is that much higher.", "HSE06": 1.11, "HISS": 1.23, "r²SCAN": 1.09, "RPBE": 1.01}, {"member": "a dangling bond on N, backed by three Ga, at H175, 0.8 Å into the GaN from interface 2, the N face, (000-1), of GaN under SiO₂", "HSE06": 1.4, "HISS": 1.56, "r²SCAN": 1.37, "RPBE": 1.24}], "agreement": {"margin": 0.05, "all methods": {"on_each_member's_sign": {"agree": 4, "disagree": 0}, "on_each_pair's_order": {"agree": 6, "disagree": 0}}, "HISS against HSE06": {"on_each_member's_sign": {"agree": 4, "disagree": 0}, "on_each_pair's_order": {"agree": 6, "disagree": 0}, "mean_difference": 0.172, "mean_absolute_difference_as_percent_of_the_mean_size": 10.3, "mean_absolute_difference_in_changes_between_members_as_percent_of_their_mean_size": 6.9}, "r²SCAN against HSE06": {"on_each_member's_sign": {"agree": 4, "disagree": 0}, "on_each_pair's_order": {"agree": 6, "disagree": 0}, "mean_difference": -0.0425, "mean_absolute_difference_as_percent_of_the_mean_size": 2.5, "mean_absolute_difference_in_changes_between_members_as_percent_of_their_mean_size": 5.6}, "RPBE against HSE06": {"on_each_member's_sign": {"agree": 4, "disagree": 0}, "on_each_pair's_order": {"agree": 6, "disagree": 0}, "mean_difference": -0.19, "mean_absolute_difference_as_percent_of_the_mean_size": 11.3, "mean_absolute_difference_in_changes_between_members_as_percent_of_their_mean_size": 12.9}}}]}